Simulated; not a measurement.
{"series": "Zr(Cp)* → Zr* + (Cp)* (Cp is cyclopentadienyl, C5H5), on the clean faces of conductors", "what_changes": "the face", "about": "These values are gathered from the members' own records, and the series may have further members that aren't given here. A pair of members is compared in the methods that have both. The methods disagree on it if two put it in opposite orders, each by more than any stated margin, and it's otherwise too close to tell if one is within that margin. Signs are counted likewise. A percentage is null where the mean size is within the margin. Agreement between methods doesn't show that they're right.", "quantities": [{"quantity": "the reaction's energy, in eV", "methods_and_checks": ["Plane-wave PAW DFT. rev-vdW-DF2 made the structures and vibrations, from starts that learned potentials proposed, and r²SCAN+rVV10, optB88-vdW and RPBE are single points on those structures. optB88-vdW is close kin to rev-vdW-DF2, so their agreement shows little, and RPBE has no dispersion, so it binds large fragments too weakly. A star marks what is adsorbed. Each fragment is alone in its cell on a clean face, where a film that grows is crowded and rough. Energies are electronic, with no zero-point energy unless they say so. Against 9 binding energies of H, O and small molecules on Ru, Rh and Ir, derived from measurements, the mean absolute error was 0.33 eV (29% of the mean size) in rev-vdW-DF2, 0.49 (43%) in r²SCAN+rVV10, 0.33 (29%) in optB88-vdW and 0.29 (25%) in RPBE. In rev-vdW-DF2, all of them were too strong. RPBE's error is mostly that of NH₃ and two alkanes, which it binds too weakly or not at all. In rev-vdW-DF2, 7 differences between them of over 0.2 eV (0.61 on average) were 25% off, and 100% had the right sign. So rev-vdW-DF2 missed our pass mark (0.2 eV and 25%, with differences under 50% off and 85% right in sign). Trends between faces are barely tested. No measured case had a halogen, a precursor or a large ligand, or was on Mo or a compound. In all 26 whole reactions that were checked against tabulated enthalpies (of metal halides, carbonyls and RuO₄), all four methods put the way from the gaseous precursor to the film too far uphill, by a mean 1.6 to 1.9 eV a molecule (47% to 57% of the mean size). Their spread doesn't show this error, and how it's shared among the steps is unknown."], "members": [{"member": "D0₂₃-ZrAl₃(110)", "rev-vdW-DF2": 1.97, "r²SCAN+rVV10": 2.06, "optB88-vdW": 1.96, "RPBE": 2.03}, {"member": "ZrSi₂(021)", "rev-vdW-DF2": 1.87, "r²SCAN+rVV10": 1.95, "optB88-vdW": 1.89, "RPBE": 2.16}], "agreement": {"margin": 0.05, "all methods but RPBE": {"on_each_member's_sign": {"agree": 2, "disagree": 0}, "on_each_pair's_order": {"agree": 1, "disagree": 0}}, "all methods": {"on_each_member's_sign": {"agree": 2, "disagree": 0}, "on_each_pair's_order": {"agree": 0, "disagree": 1}}, "r²SCAN+rVV10 against rev-vdW-DF2": {"on_each_member's_sign": {"agree": 2, "disagree": 0}, "on_each_pair's_order": {"agree": 1, "disagree": 0}, "mean_difference": 0.085, "mean_absolute_difference_as_percent_of_the_mean_size": 4.4, "mean_absolute_difference_in_changes_between_members_as_percent_of_their_mean_size": 10.0}, "optB88-vdW against rev-vdW-DF2": {"on_each_member's_sign": {"agree": 2, "disagree": 0}, "on_each_pair's_order": {"agree": 1, "disagree": 0}, "mean_difference": 0.005, "mean_absolute_difference_as_percent_of_the_mean_size": 0.8, "mean_absolute_difference_in_changes_between_members_as_percent_of_their_mean_size": 30.0}, "RPBE against rev-vdW-DF2": {"on_each_member's_sign": {"agree": 2, "disagree": 0}, "on_each_pair's_order": {"agree": 0, "disagree": 1}, "mean_difference": 0.175, "mean_absolute_difference_as_percent_of_the_mean_size": 9.1, "mean_absolute_difference_in_changes_between_members_as_percent_of_their_mean_size": 230.0}}}, {"quantity": "the barrier, as the rise from the reactants to the highest of them, the top and the products, in eV", "methods_and_checks": ["Plane-wave PAW DFT. rev-vdW-DF2 made the structures and vibrations, from starts that learned potentials proposed, and r²SCAN+rVV10, optB88-vdW and RPBE are single points on those structures. optB88-vdW is close kin to rev-vdW-DF2, so their agreement shows little, and RPBE has no dispersion, so it binds large fragments too weakly. A star marks what is adsorbed. Each fragment is alone in its cell on a clean face, where a film that grows is crowded and rough. Energies are electronic, with no zero-point energy unless they say so. Against 15 barriers of small molecules on Ru, Rh, Ir and NiAl, derived from measurements (three are those of functionals that match molecular beams, one of them RPBE), the mean absolute error was 0.41 eV (46% of the mean size) in rev-vdW-DF2, 0.50 (55%) in r²SCAN+rVV10, 0.35 (39%) in optB88-vdW and 0.16 (18%) in RPBE. On average rev-vdW-DF2 put the 7 from the gas 0.56 eV (77%) too low, the 5 splittings on the surface 0.29 eV (31%) too low and the 3 recombinations 0.28 eV (22%) too high. In rev-vdW-DF2, 29 differences between them of over 0.2 eV (0.87 on average) were 58% off, and 86% had the right sign. So rev-vdW-DF2 missed our pass mark (0.2 eV and 25%, with differences under 50% off and 85% right in sign). RPBE met it. Trends between faces are barely tested. No measured case had a halogen, a precursor or a large ligand, or was on Mo or a silicide. In all 26 whole reactions that were checked against tabulated enthalpies (of metal halides, carbonyls and RuO₄), all four methods put the way from the gaseous precursor to the film too far uphill, by a mean 1.6 to 1.9 eV a molecule (47% to 57% of the mean size). Their spread doesn't show this error, and how it's shared among the steps is unknown."], "members": [{"member": "D0₂₃-ZrAl₃(110)", "rev-vdW-DF2": 2.55, "r²SCAN+rVV10": 2.71, "optB88-vdW": 2.5, "RPBE": 2.55}, {"member": "ZrSi₂(021)", "note": "The reactants are still whole on both sides of this saddle, so it only changes how they're bound. On a rigid slab the saddle has no imaginary mode, so its lowest one is left out of the rates. The top moves an atom of the slab by 0.98 Å, so it doesn't simply lie on the face as that was cut.", "rev-vdW-DF2": 2.99, "r²SCAN+rVV10": 3.18, "optB88-vdW": 3.05, "RPBE": 3.29}], "agreement": {"margin": 0.05, "all methods but RPBE": {"on_each_member's_sign": {"agree": 2, "disagree": 0}, "on_each_pair's_order": {"agree": 1, "disagree": 0}}, "all methods": {"on_each_member's_sign": {"agree": 2, "disagree": 0}, "on_each_pair's_order": {"agree": 1, "disagree": 0}}, "r²SCAN+rVV10 against rev-vdW-DF2": {"on_each_member's_sign": {"agree": 2, "disagree": 0}, "on_each_pair's_order": {"agree": 1, "disagree": 0}, "mean_difference": 0.175, "mean_absolute_difference_as_percent_of_the_mean_size": 6.3, "mean_absolute_difference_in_changes_between_members_as_percent_of_their_mean_size": 6.8}, "optB88-vdW against rev-vdW-DF2": {"on_each_member's_sign": {"agree": 2, "disagree": 0}, "on_each_pair's_order": {"agree": 1, "disagree": 0}, "mean_difference": 0.005, "mean_absolute_difference_as_percent_of_the_mean_size": 2.0, "mean_absolute_difference_in_changes_between_members_as_percent_of_their_mean_size": 25.0}, "RPBE against rev-vdW-DF2": {"on_each_member's_sign": {"agree": 2, "disagree": 0}, "on_each_pair's_order": {"agree": 1, "disagree": 0}, "mean_difference": 0.15, "mean_absolute_difference_as_percent_of_the_mean_size": 5.4, "mean_absolute_difference_in_changes_between_members_as_percent_of_their_mean_size": 68.2}}}]}